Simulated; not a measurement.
{"formula": "Ag2CuGeS4", "space_group": "I-4", "property": "surface energy and work function", "of": {"face": "(1 1 0)", "termination": "half a plane of AgCu, with S at 0.18 Å beneath it as cut"}, "method": {"name": "r²SCAN on a slab", "program": "dft", "known_error": "In our r²SCAN tests, work functions were 0.2 eV too low on average and up to 0.7 (37 faces of 16 crystals), and five elements' mean surface energies within 21% of measurement; compounds' are untested."}, "notes": ["The surface stress is rough: in our test on one face of a metal, it went from 0.8 to 1.9 N/m with the mesh and the thickness.", "The cut leaves half of one plane on each side, and a face that ends in a whole plane can have very different values.", "The cut breaks 9.6 Ag–S (2.51 to 2.53 Å) and 4.8 Cu–S (2.27 Å) bonds per nm², for the two new faces together.", "The slab is bare and stoichiometric. A learned potential (PET-OMat) chose its cut and starting positions, from which r²SCAN relaxed it. A reconstruction may have been missed, and no other thickness was tried."], "caution": "Some of these results are doubtful; see the notes after them.", "structure": {"cell": {"a": 5.63, "c": 10.469}, "sites": [["Ag", "2a", 0, 0, 0], ["Ag", "2c", 0, 0.5, 0.25], ["Cu", "2b", 0, 0, 0.5], ["Ge", "2d", 0, 0.5, 0.75], ["S", "8g", 0.2098, 0.2539, 0.6252]], "relaxed_in": "r²SCAN", "starting_structure": "a calculated one from the Alexandria database", "slab": {"atoms": 48, "thickness_A": 11.9, "surface_cell": {"a": 7.96, "b": 10.47, "gamma": 90.0}}}, "values": {"surface_energy_J_per_m2": 0.57, "work_function_eV": 6.15, "tensile_surface_stress_averaged_over_directions_N_per_m": 0.0, "outer_atoms_move_out_from_slab_middle_A": {"Ag": -0.67, "Cu": -0.94}}, "ground_state": {"method": "r²SCAN", "program": "dft", "energy_above_hull_meV_per_atom": 18, "magnetic_order": "none", "kind_of_order_is_decided_in_this_method": false}, "notes_on_the_results": {"notes": ["Relaxing moves Ag atoms by up to 1.2 Å, so the values are of a face that has rearranged, and may no longer end as it was cut.", "Another cut of this face gives 0.47 J/m², as the mean of its two sides.", "Another cut of this face gives 0.54 J/m², as the mean of its two sides.", "The remaining notes are on the crystal's structure and ground state.", "The magnetic order is undecided, since the lowest states are too close to rank with confidence."]}, "run_times": {"this_property": ["The learned potential PET-OMat, first guess at the structure, which DFT may not use (8 atoms): 7 s on 4 vCPUs (AMD EPYC).", "The learned potential PET-OMat, screening and relaxations of candidate slabs, 3 runs (at most 112 atoms): from 61 s (1 face) to 6.1 min (14 faces) on 16 vCPUs (AMD EPYC), summing to 8.5 min.", "r²SCAN relaxation in a fixed cell, 6 runs (cell with vacuum): from 63 s (24 atoms, 42 k-points, 5 steps) to 5.5 min (48 atoms, 18 k-points, 7 steps) on 16 vCPUs (Intel Xeon), summing to 15 min.", "r²SCAN single point, 12 runs: from 42 s (8 atoms, 1,377 k-points) to 5.0 min (48 atoms, 45 k-points, cell with vacuum) on 16 vCPUs (Intel Xeon), summing to 28 min.", "Together these used 14 vCPU-hours.", "These runs were for 6 cuts of its faces together."]}}